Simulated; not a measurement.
{"material": "monolayer SnO on HfN(100)", "family": "contacts to monolayer semiconductors", "design": {"channel": "SnO", "contact": "HfN", "face": null}, "system": "monolayer SnO on HfN(100)", "channel": "SnO", "contact": "HfN", "contact_structure": "rock salt", "contact_face": "(100)", "method": "One unstrained sheet on a slab of the contact, relaxed in r²SCAN+rVV10 by our DFT code, with 0.1 eV of Gaussian smearing, from a structure that the learned potential PET-MAD had chosen and relaxed. The free sheet's HSE06 band edges, with spin–orbit shifts from r²SCAN in VASP, are placed by the electrostatic potential at the sheet's innermost atoms. The values are the cells' weighted mean.", "check_against_measurements": {"summary": "Against published spectra of 18 monolayers on clean conductors (such as those of Bruix et al.), hole barriers were 0.20 eV off (root mean square, and 0.64 at worst), and the change from one channel to another 0.13 eV off, while three monolayer transistors' electron barriers (Xing et al. and Liu et al.) were 0.16 to 0.63 eV under the calculated ones. The change from one contact to another is much less sure: in those spectra it was 0.23 eV off, no better than predicting no change (0.20), and in devices, mostly of thicker flakes that were calculated as one sheet, it was 0.34 eV off against 0.42, a gain that rests on one laboratory's series, with only 5 of 14 large calculated changes measured at half their size or more. One more measured contact gave no result, as its relaxation didn't settle. A later comparison, with one spectrum each of MoSSe, WSSe, PtTe₂, phosphorene, arsenene and PbI₂ (such as that of Sakano et al.), was worse: their hole barriers were 0.38 eV off (0.73 for phosphorene), and a change of channel 0.41 eV, against 0.73 for predicting none. Beyond those, only the dichalcogenides of Mo and W, PtSe₂, InSe and GaSe were compared. The other properties, the metallic compounds and most of the other contacts weren't.", "properties": {"electron barrier": {"bar": "missed, with an error of 0.23 eV in a change of contact in spectra, against 0.20 for predicting no change, though it met the bar in devices and, over all the spectra, for a change of channel", "least_change_taken_as_resolved": "0.45 eV"}, "hole barrier": {"bar": "missed, with an error of 0.23 eV in a change of contact in spectra, against 0.20 for predicting no change, though it met the bar in devices and, over all the spectra, for a change of channel", "least_change_taken_as_resolved": "0.45 eV"}}, "failed": {"a barrier's change between two contacts, against spectra": "an error in a change of 0.23 eV, against a bar of 0.40 and 0.20 for predicting no change, though it beat that against devices"}}, "limits": "This is an ideal, clean and static contact to an undoped sheet, unlike a metal that is evaporated straight onto one. The free sheet's edges are moved rigidly, which leaves out the contact's screening of the gap and the mixing of their states. Barriers read from transistors can be far lower. Only pure Fe, Co and Ni have spin, and no charge density wave is looked for, though a contact's free top layer can relax into one. The sheet can shift one thin slab's work function by up to about 0.3 eV.", "caution": "Some of these results are doubtful; see the notes after them.", "definitions": "The electron barrier is the sheet's conduction edge less the Fermi level, and the hole barrier the Fermi level less its valence edge. The spacing is between the two facing planes of atoms. The work of separation parts the two without letting either relax.", "free_sheet": {"structure": "litharge type", "lattice_A": [3.755, 3.755], "ionisation_energy_eV": 6.131, "electron_affinity_eV": 2.143}, "values": {"electron_barrier_eV": 1.334, "hole_barrier_eV": 2.654, "work_function_of_slab_underside_eV": 2.254, "vacuum_level_change_on_adding_sheet_eV": 1.296, "rigid_work_of_separation_J_per_m2": 1.095, "spacing_between_outer_planes_A": 2.969}, "cells": [{"contact_thickness": "4 planes", "contact_strains": [-0.0213, -0.0213], "area_A2": 126.89, "weight": 0.5, "values": {"electron_barrier_eV": 1.411, "hole_barrier_eV": 2.577, "work_function_of_slab_underside_eV": 2.246, "vacuum_level_change_on_adding_sheet_eV": 1.386, "rigid_work_of_separation_J_per_m2": 1.181, "spacing_between_outer_planes_A": 2.951}, "largest_force_eV_per_A": 0.037, "structure_from_learned_potential": {"cell_A": [[11.265, 0.0, 0.0], [0.0, 11.265, 0.0], [0.0, 0.0, 26.712]], "symbols": ["Sn", "Sn", "O", "O", "Sn", "Sn", "O", "O", "Sn", "Sn", "O", "O", "Sn", "Sn", "O", "O", "Sn", "Sn", "O", "O", "Sn", "Sn", "O", "O", "Sn", "Sn", "O", "O", "Sn", "Sn", "O", "O", "Sn", "Sn", "O", "O", "Hf", "Hf", "Hf", "Hf", "Hf", "Hf", "Hf", "Hf", "Hf", "Hf", "Hf", "Hf", "Hf", "N", "N", "N", "N", "N", "N", "N", "N", "N", "N", "N", "N", "N", "Hf", "Hf", "Hf", "Hf", "Hf", "Hf", "Hf", "Hf", "Hf", "Hf", "Hf", "Hf", "Hf", "N", "N", "N", "N", "N", "N", "N", "N", "N", "N", "N", "N", "N", "Hf", "Hf", "Hf", "Hf", "Hf", "Hf", "Hf", "Hf", "Hf", "Hf", "Hf", "Hf", "Hf", "N", "N", "N", "N", "N", "N", "N", "N", "N", "N", "N", "N", "N", "Hf", "Hf", "Hf", "Hf", "Hf", "Hf", "Hf", "Hf", "Hf", "Hf", "Hf", "Hf", "Hf", "N", "N", "N", "N", "N", "N", "N", "N", "N", "N", "N", "N", "N"], "positions_A": [[9.617, 0.448, 19.596], [11.653, 2.293, 17.275], [9.666, 2.302, 18.336], [11.541, 0.461, 18.525], [9.642, 4.198, 19.476], [11.572, 6.083, 17.163], [9.65, 6.04, 18.217], [11.568, 4.193, 18.373], [9.619, 7.901, 19.484], [11.512, 9.913, 17.281], [9.62, 9.83, 18.394], [11.514, 7.927, 18.342], [13.417, 0.404, 19.712], [15.298, 2.163, 17.26], [13.468, 2.274, 18.508], [15.278, 0.351, 18.493], [13.448, 4.197, 19.582], [15.246, 5.992, 17.155], [13.411, 6.04, 18.335], [15.303, 4.152, 18.321], [13.377, 7.88, 19.583], [15.163, 9.777, 17.261], [13.358, 9.8, 18.506], [15.252, 7.886, 18.36], [17.196, 0.373, 19.573], [19.095, 2.248, 17.159], [17.193, 2.252, 18.354], [19.044, 0.414, 18.339], [17.198, 4.175, 19.462], [19.05, 6.048, 17.081], [17.169, 6.042, 18.2], [19.044, 4.171, 18.206], [17.174, 7.884, 19.465], [19.008, 9.84, 17.165], [17.153, 9.777, 18.318], [19.046, 7.915, 18.216], [0.861, 6.916, 13.895], [2.624, 9.536, 13.888], [0.007, -0.022, 13.886], [1.713, 2.592, 13.884], [3.474, 5.211, 13.903], [5.201, 7.799, 13.848], [6.947, 10.388, 13.897], [4.328, 0.887, 13.887], [6.066, 3.464, 13.846], [7.8, 6.062, 13.942], [9.536, 8.664, 13.85], [8.65, 1.737, 13.9], [10.401, 4.33, 13.848], [7.366, 8.227, 13.932], [9.113, 10.831, 13.941], [6.486, 1.296, 13.937], [8.234, 3.898, 13.935], [9.965, 6.499, 13.933], [0.443, 9.081, 13.936], [2.167, 0.432, 13.978], [10.816, 2.157, 13.935], [1.302, 4.75, 13.939], [3.033, 7.377, 13.938], [4.783, 9.972, 13.934], [3.892, 3.047, 13.935], [5.636, 5.63, 13.934], [9.965, 6.499, 11.608], [0.433, 9.098, 11.608], [9.098, 10.831, 11.608], [10.831, 2.166, 11.608], [1.3, 4.766, 11.608], [3.033, 7.365, 11.608], [4.766, 9.965, 11.608], [2.166, 0.433, 11.608], [3.899, 3.033, 11.608], [5.632, 5.632, 11.608], [7.365, 8.232, 11.608], [6.499, 1.3, 11.608], [8.232, 3.899, 11.608], [5.199, 7.799, 11.735], [6.932, 10.398, 11.735], [4.332, 0.866, 11.735], [6.066, 3.466, 11.735], [7.799, 6.066, 11.735], [9.532, 8.665, 11.735], [0.0, 0.0, 11.735], [8.665, 1.733, 11.735], [10.398, 4.332, 11.735], [0.866, 6.932, 11.735], [2.6, 9.532, 11.735], [1.733, 2.6, 11.735], [3.466, 5.199, 11.735], [7.799, 6.066, 9.412], [9.532, 8.665, 9.412], [6.932, 10.398, 9.412], [8.665, 1.733, 9.412], [10.398, 4.332, 9.412], [0.866, 6.932, 9.412], [2.6, 9.532, 9.412], [0.0, 0.0, 9.412], [1.733, 2.6, 9.412], [3.466, 5.199, 9.412], [5.199, 7.799, 9.412], [4.332, 0.866, 9.412], [6.066, 3.466, 9.412], [3.033, 7.365, 9.323], [4.766, 9.965, 9.323], [2.166, 0.433, 9.323], [3.899, 3.033, 9.323], [5.632, 5.632, 9.323], [7.365, 8.232, 9.323], [9.098, 10.831, 9.323], [6.499, 1.3, 9.323], [8.232, 3.899, 9.323], [9.965, 6.499, 9.323], [0.433, 9.098, 9.323], [10.831, 2.166, 9.323], [1.3, 4.766, 9.323], [5.632, 5.632, 7.197], [7.365, 8.232, 7.197], [4.766, 9.965, 7.197], [6.499, 1.3, 7.197], [8.232, 3.899, 7.197], [9.965, 6.499, 7.197], [0.433, 9.098, 7.197], [9.098, 10.831, 7.197], [10.831, 2.166, 7.197], [1.3, 4.766, 7.197], [3.033, 7.365, 7.197], [2.166, 0.433, 7.197], [3.899, 3.033, 7.197], [0.866, 6.932, 7.0], [2.6, 9.532, 7.0], [0.0, 0.0, 7.0], [1.733, 2.6, 7.0], [3.466, 5.199, 7.0], [5.199, 7.799, 7.0], [6.932, 10.398, 7.0], [4.332, 0.866, 7.0], [6.066, 3.466, 7.0], [7.799, 6.066, 7.0], [9.532, 8.665, 7.0], [8.665, 1.733, 7.0], [10.398, 4.332, 7.0]]}, "structure_after_dft": {"cell_A": [[11.265, 0.0, 0.0], [0.0, 11.265, 0.0], [0.0, 0.0, 26.712]], "symbols": ["Sn", "Sn", "O", "O", "Sn", "Sn", "O", "O", "Sn", "Sn", "O", "O", "Sn", "Sn", "O", "O", "Sn", "Sn", "O", "O", "Sn", "Sn", "O", "O", "Sn", "Sn", "O", "O", "Sn", "Sn", "O", "O", "Sn", "Sn", "O", "O", "Hf", "Hf", "Hf", "Hf", "Hf", "Hf", "Hf", "Hf", "Hf", "Hf", "Hf", "Hf", "Hf", "N", "N", "N", "N", "N", "N", "N", "N", "N", "N", "N", "N", "N", "Hf", "Hf", "Hf", "Hf", "Hf", "Hf", "Hf", "Hf", "Hf", "Hf", "Hf", "Hf", "Hf", "N", "N", "N", "N", "N", "N", "N", "N", "N", "N", "N", "N", "N", "Hf", "Hf", "Hf", "Hf", "Hf", "Hf", "Hf", "Hf", "Hf", "Hf", "Hf", "Hf", "Hf", "N", "N", "N", "N", "N", "N", "N", "N", "N", "N", "N", "N", "N", "Hf", "Hf", "Hf", "Hf", "Hf", "Hf", "Hf", "Hf", "Hf", "Hf", "Hf", "Hf", "Hf", "N", "N", "N", "N", "N", "N", "N", "N", "N", "N", "N", "N", "N"], "positions_A": [[9.623, 0.489, 19.305], [11.615, 2.304, 16.951], [9.63, 2.319, 18.013], [11.529, 0.518, 18.236], [9.648, 4.1, 19.274], [11.508, 5.94, 16.917], [9.649, 5.953, 18.083], [11.594, 4.109, 18.235], [9.684, 7.902, 19.268], [11.465, 9.883, 16.955], [9.654, 9.861, 18.221], [11.459, 7.893, 18.007], [13.404, 0.386, 19.378], [15.331, 2.158, 16.955], [13.539, 2.252, 18.197], [15.274, 0.249, 18.178], [13.497, 4.143, 19.295], [15.271, 6.071, 16.929], [13.388, 5.998, 18.06], [15.343, 4.141, 17.992], [13.282, 7.871, 19.294], [15.159, 9.704, 16.958], [13.271, 9.776, 18.213], [15.182, 7.891, 18.206], [17.163, 0.275, 19.287], [18.968, 2.272, 16.925], [17.138, 2.185, 18.223], [19.018, 0.383, 18.06], [17.118, 4.139, 19.262], [19.039, 6.021, 16.989], [17.15, 6.088, 18.06], [18.965, 4.145, 18.073], [17.148, 7.927, 19.257], [19.098, 9.771, 16.924], [17.146, 9.697, 17.993], [19.1, 7.903, 18.074], [0.852, 6.919, 14.026], [2.63, 9.545, 14.083], [0.012, -0.027, 14.09], [1.703, 2.587, 14.082], [3.48, 5.218, 14.026], [5.19, 7.797, 14.014], [6.948, 10.383, 14.024], [4.319, 0.901, 14.077], [6.071, 3.455, 14.018], [7.799, 6.064, 14.019], [9.529, 8.676, 14.024], [8.65, 1.746, 14.028], [10.411, 4.337, 14.028], [7.36, 8.222, 13.961], [9.103, 10.841, 13.954], [6.496, 1.286, 13.951], [8.241, 3.905, 13.963], [9.957, 6.506, 13.96], [0.444, 9.076, 13.916], [2.166, 0.434, 13.96], [10.808, 2.16, 13.913], [1.313, 4.765, 13.95], [3.021, 7.372, 13.954], [4.79, 9.979, 13.926], [3.89, 3.06, 13.924], [5.64, 5.626, 13.964], [9.965, 6.499, 11.707], [0.433, 9.098, 11.707], [9.098, 10.831, 11.707], [10.831, 2.166, 11.707], [1.3, 4.766, 11.707], [3.033, 7.365, 11.707], [4.766, 9.965, 11.707], [2.166, 0.433, 11.707], [3.899, 3.033, 11.707], [5.632, 5.632, 11.707], [7.365, 8.232, 11.707], [6.499, 1.3, 11.707], [8.232, 3.899, 11.707], [5.199, 7.799, 11.799], [6.932, 10.398, 11.799], [4.332, 0.866, 11.799], [6.066, 3.466, 11.799], [7.799, 6.066, 11.799], [9.532, 8.665, 11.799], [0.0, 0.0, 11.799], [8.665, 1.733, 11.799], [10.398, 4.332, 11.799], [0.866, 6.932, 11.799], [2.6, 9.532, 11.799], [1.733, 2.6, 11.799], [3.466, 5.199, 11.799], [7.799, 6.066, 9.465], [9.532, 8.665, 9.465], [6.932, 10.398, 9.465], [8.665, 1.733, 9.465], [10.398, 4.332, 9.465], [0.866, 6.932, 9.465], [2.6, 9.532, 9.465], [0.0, 0.0, 9.465], [1.733, 2.6, 9.465], [3.466, 5.199, 9.465], [5.199, 7.799, 9.465], [4.332, 0.866, 9.465], [6.066, 3.466, 9.465], [3.033, 7.365, 9.409], [4.766, 9.965, 9.409], [2.166, 0.433, 9.409], [3.899, 3.033, 9.409], [5.632, 5.632, 9.409], [7.365, 8.232, 9.409], [9.098, 10.831, 9.409], [6.499, 1.3, 9.409], [8.232, 3.899, 9.409], [9.965, 6.499, 9.409], [0.433, 9.098, 9.409], [10.831, 2.166, 9.409], [1.3, 4.766, 9.409], [5.632, 5.632, 7.27], [7.365, 8.232, 7.27], [4.766, 9.965, 7.27], [6.499, 1.3, 7.27], [8.232, 3.899, 7.27], [9.965, 6.499, 7.27], [0.433, 9.098, 7.27], [9.098, 10.831, 7.27], [10.831, 2.166, 7.27], [1.3, 4.766, 7.27], [3.033, 7.365, 7.27], [2.166, 0.433, 7.27], [3.899, 3.033, 7.27], [0.866, 6.932, 7.087], [2.6, 9.532, 7.087], [0.0, 0.0, 7.087], [1.733, 2.6, 7.087], [3.466, 5.199, 7.087], [5.199, 7.799, 7.087], [6.932, 10.398, 7.087], [4.332, 0.866, 7.087], [6.066, 3.466, 7.087], [7.799, 6.066, 7.087], [9.532, 8.665, 7.087], [8.665, 1.733, 7.087], [10.398, 4.332, 7.087]]}}, {"contact_thickness": "5 planes", "contact_strains": [-0.0213, -0.0213], "area_A2": 126.89, "weight": 0.5, "values": {"electron_barrier_eV": 1.257, "hole_barrier_eV": 2.731, "work_function_of_slab_underside_eV": 2.261, "vacuum_level_change_on_adding_sheet_eV": 1.206, "rigid_work_of_separation_J_per_m2": 1.009, "spacing_between_outer_planes_A": 2.987}, "largest_force_eV_per_A": 0.035, "structure_from_learned_potential": {"cell_A": [[11.265, 0.0, 0.0], [0.0, 11.265, 0.0], [0.0, 0.0, 29.04]], "symbols": ["Sn", "Sn", "O", "O", "Sn", "Sn", "O", "O", "Sn", "Sn", "O", "O", "Sn", "Sn", "O", "O", "Sn", "Sn", "O", "O", "Sn", "Sn", "O", "O", "Sn", "Sn", "O", "O", "Sn", "Sn", "O", "O", "Sn", "Sn", "O", "O", "Hf", "Hf", "Hf", "Hf", "Hf", "Hf", "Hf", "Hf", "Hf", "Hf", "Hf", "Hf", "Hf", "N", "N", "N", "N", "N", "N", "N", "N", "N", "N", "N", "N", "N", "Hf", "Hf", "Hf", "Hf", "Hf", "Hf", "Hf", "Hf", "Hf", "Hf", "Hf", "Hf", "Hf", "N", "N", "N", "N", "N", "N", "N", "N", "N", "N", "N", "N", "N", "Hf", "Hf", "Hf", "Hf", "Hf", "Hf", "Hf", "Hf", "Hf", "Hf", "Hf", "Hf", "Hf", "N", "N", "N", "N", "N", "N", "N", "N", "N", "N", "N", "N", "N", "Hf", "Hf", "Hf", "Hf", "Hf", "Hf", "Hf", "Hf", "Hf", "Hf", "Hf", "Hf", "Hf", "N", "N", "N", "N", "N", "N", "N", "N", "N", "N", "N", "N", "N", "Hf", "Hf", "Hf", "Hf", "Hf", "Hf", "Hf", "Hf", "Hf", "Hf", "Hf", "Hf", "Hf", "N", "N", "N", "N", "N", "N", "N", "N", "N", "N", "N", "N", "N"], "positions_A": [[9.618, 0.44, 21.923], [11.65, 2.286, 19.603], [9.665, 2.297, 20.665], [11.542, 0.453, 20.855], [9.64, 4.197, 21.795], [11.576, 6.082, 19.486], [9.65, 6.038, 20.532], [11.567, 4.19, 20.697], [9.619, 7.895, 21.803], [11.52, 9.907, 19.608], [9.622, 9.824, 20.716], [11.519, 7.922, 20.669], [13.42, 0.402, 22.04], [15.294, 2.164, 19.584], [13.464, 2.272, 20.837], [15.28, 0.354, 20.82], [13.446, 4.195, 21.907], [15.244, 5.988, 19.475], [13.413, 6.037, 20.662], [15.302, 4.151, 20.646], [13.385, 7.876, 21.908], [15.169, 9.78, 19.585], [13.365, 9.798, 20.835], [15.257, 7.883, 20.678], [17.198, 0.375, 21.897], [19.099, 2.242, 19.481], [17.194, 2.251, 20.674], [19.046, 0.411, 20.666], [17.201, 4.175, 21.778], [19.051, 6.046, 19.395], [17.17, 6.039, 20.513], [19.046, 4.169, 20.52], [17.179, 7.88, 21.782], [19.009, 9.84, 19.487], [17.156, 9.778, 20.644], [19.047, 7.912, 20.531], [0.861, 6.917, 16.196], [2.624, 9.537, 16.187], [0.006, -0.021, 16.184], [1.714, 2.594, 16.183], [3.475, 5.213, 16.203], [5.201, 7.802, 16.146], [6.947, 10.389, 16.198], [4.329, 0.888, 16.186], [6.065, 3.465, 16.144], [7.8, 6.063, 16.245], [9.537, 8.666, 16.148], [8.651, 1.738, 16.201], [10.401, 4.33, 16.146], [7.367, 8.229, 16.26], [9.114, 10.832, 16.269], [6.487, 1.297, 16.266], [8.234, 3.899, 16.263], [9.966, 6.5, 16.26], [0.444, 9.083, 16.265], [2.168, 0.433, 16.303], [10.817, 2.158, 16.263], [1.303, 4.752, 16.267], [3.033, 7.379, 16.266], [4.784, 9.974, 16.262], [3.893, 3.048, 16.263], [5.636, 5.632, 16.261], [9.965, 6.499, 13.938], [0.433, 9.098, 13.938], [9.098, 10.831, 13.938], [10.831, 2.166, 13.938], [1.3, 4.766, 13.938], [3.033, 7.365, 13.938], [4.766, 9.965, 13.938], [2.166, 0.433, 13.938], [3.899, 3.033, 13.938], [5.632, 5.632, 13.938], [7.365, 8.232, 13.938], [6.499, 1.3, 13.938], [8.232, 3.899, 13.938], [5.199, 7.799, 14.018], [6.932, 10.398, 14.018], [4.332, 0.866, 14.018], [6.066, 3.466, 14.018], [7.799, 6.066, 14.018], [9.532, 8.665, 14.018], [0.0, 0.0, 14.018], [8.665, 1.733, 14.018], [10.398, 4.332, 14.018], [0.866, 6.932, 14.018], [2.6, 9.532, 14.018], [1.733, 2.6, 14.018], [3.466, 5.199, 14.018], [7.799, 6.066, 11.71], [9.532, 8.665, 11.71], [6.932, 10.398, 11.71], [8.665, 1.733, 11.71], [10.398, 4.332, 11.71], [0.866, 6.932, 11.71], [2.6, 9.532, 11.71], [0.0, 0.0, 11.71], [1.733, 2.6, 11.71], [3.466, 5.199, 11.71], [5.199, 7.799, 11.71], [4.332, 0.866, 11.71], [6.066, 3.466, 11.71], [3.033, 7.365, 11.652], [4.766, 9.965, 11.652], [2.166, 0.433, 11.652], [3.899, 3.033, 11.652], [5.632, 5.632, 11.652], [7.365, 8.232, 11.652], [9.098, 10.831, 11.652], [6.499, 1.3, 11.652], [8.232, 3.899, 11.652], [9.965, 6.499, 11.652], [0.433, 9.098, 11.652], [10.831, 2.166, 11.652], [1.3, 4.766, 11.652], [5.632, 5.632, 9.396], [7.365, 8.232, 9.396], [4.766, 9.965, 9.396], [6.499, 1.3, 9.396], [8.232, 3.899, 9.396], [9.965, 6.499, 9.396], [0.433, 9.098, 9.396], [9.098, 10.831, 9.396], [10.831, 2.166, 9.396], [1.3, 4.766, 9.396], [3.033, 7.365, 9.396], [2.166, 0.433, 9.396], [3.899, 3.033, 9.396], [0.866, 6.932, 9.415], [2.6, 9.532, 9.415], [0.0, 0.0, 9.415], [1.733, 2.6, 9.415], [3.466, 5.199, 9.415], [5.199, 7.799, 9.415], [6.932, 10.398, 9.415], [4.332, 0.866, 9.415], [6.066, 3.466, 9.415], [7.799, 6.066, 9.415], [9.532, 8.665, 9.415], [8.665, 1.733, 9.415], [10.398, 4.332, 9.415], [3.466, 5.199, 7.23], [5.199, 7.799, 7.23], [2.6, 9.532, 7.23], [4.332, 0.866, 7.23], [6.066, 3.466, 7.23], [7.799, 6.066, 7.23], [9.532, 8.665, 7.23], [6.932, 10.398, 7.23], [8.665, 1.733, 7.23], [10.398, 4.332, 7.23], [0.866, 6.932, 7.23], [0.0, 0.0, 7.23], [1.733, 2.6, 7.23], [9.965, 6.499, 7.0], [0.433, 9.098, 7.0], [9.098, 10.831, 7.0], [10.831, 2.166, 7.0], [1.3, 4.766, 7.0], [3.033, 7.365, 7.0], [4.766, 9.965, 7.0], [2.166, 0.433, 7.0], [3.899, 3.033, 7.0], [5.632, 5.632, 7.0], [7.365, 8.232, 7.0], [6.499, 1.3, 7.0], [8.232, 3.899, 7.0]]}, "structure_after_dft": {"cell_A": [[11.265, 0.0, 0.0], [0.0, 11.265, 0.0], [0.0, 0.0, 29.04]], "symbols": ["Sn", "Sn", "O", "O", "Sn", "Sn", "O", "O", "Sn", "Sn", "O", "O", "Sn", "Sn", "O", "O", "Sn", "Sn", "O", "O", "Sn", "Sn", "O", "O", "Sn", "Sn", "O", "O", "Sn", "Sn", "O", "O", "Sn", "Sn", "O", "O", "Hf", "Hf", "Hf", "Hf", "Hf", "Hf", "Hf", "Hf", "Hf", "Hf", "Hf", "Hf", "Hf", "N", "N", "N", "N", "N", "N", "N", "N", "N", "N", "N", "N", "N", "Hf", "Hf", "Hf", "Hf", "Hf", "Hf", "Hf", "Hf", "Hf", "Hf", "Hf", "Hf", "Hf", "N", "N", "N", "N", "N", "N", "N", "N", "N", "N", "N", "N", "N", "Hf", "Hf", "Hf", "Hf", "Hf", "Hf", "Hf", "Hf", "Hf", "Hf", "Hf", "Hf", "Hf", "N", "N", "N", "N", "N", "N", "N", "N", "N", "N", "N", "N", "N", "Hf", "Hf", "Hf", "Hf", "Hf", "Hf", "Hf", "Hf", "Hf", "Hf", "Hf", "Hf", "Hf", "N", "N", "N", "N", "N", "N", "N", "N", "N", "N", "N", "N", "N", "Hf", "Hf", "Hf", "Hf", "Hf", "Hf", "Hf", "Hf", "Hf", "Hf", "Hf", "Hf", "Hf", "N", "N", "N", "N", "N", "N", "N", "N", "N", "N", "N", "N", "N"], "positions_A": [[9.6, 0.492, 21.661], [11.619, 2.314, 19.335], [9.615, 2.319, 20.371], [11.52, 0.528, 20.602], [9.629, 4.108, 21.62], [11.499, 5.951, 19.25], [9.639, 5.945, 20.418], [11.59, 4.103, 20.592], [9.666, 7.889, 21.612], [11.445, 9.889, 19.33], [9.647, 9.859, 20.574], [11.448, 7.885, 20.36], [13.403, 0.379, 21.738], [15.337, 2.146, 19.326], [13.549, 2.251, 20.564], [15.27, 0.23, 20.532], [13.497, 4.156, 21.651], [15.266, 6.058, 19.261], [13.38, 5.997, 20.402], [15.338, 4.147, 20.344], [13.272, 7.856, 21.645], [15.144, 9.689, 19.321], [13.252, 9.771, 20.567], [15.176, 7.889, 20.554], [17.168, 0.266, 21.636], [18.976, 2.273, 19.256], [17.128, 2.183, 20.573], [19.01, 0.382, 20.399], [17.121, 4.148, 21.601], [19.035, 6.019, 19.306], [17.148, 6.092, 20.386], [18.954, 4.147, 20.404], [17.152, 7.916, 21.594], [19.082, 9.767, 19.255], [17.146, 9.692, 20.336], [19.101, 7.897, 20.402], [0.855, 6.913, 16.31], [2.633, 9.54, 16.326], [0.007, -0.028, 16.325], [1.703, 2.594, 16.318], [3.478, 5.227, 16.313], [5.196, 7.798, 16.286], [6.956, 10.384, 16.31], [4.325, 0.903, 16.321], [6.07, 3.46, 16.29], [7.799, 6.063, 16.316], [9.531, 8.67, 16.293], [8.643, 1.743, 16.313], [10.405, 4.337, 16.298], [7.366, 8.223, 16.31], [9.11, 10.842, 16.32], [6.488, 1.286, 16.315], [8.234, 3.904, 16.314], [9.958, 6.5, 16.311], [0.449, 9.084, 16.279], [2.166, 0.435, 16.319], [10.815, 2.156, 16.278], [1.313, 4.758, 16.316], [3.022, 7.379, 16.32], [4.786, 9.983, 16.285], [3.886, 3.056, 16.284], [5.64, 5.632, 16.313], [9.965, 6.499, 14.057], [0.433, 9.098, 14.057], [9.098, 10.831, 14.057], [10.831, 2.166, 14.057], [1.3, 4.766, 14.057], [3.033, 7.365, 14.057], [4.766, 9.965, 14.057], [2.166, 0.433, 14.057], [3.899, 3.033, 14.057], [5.632, 5.632, 14.057], [7.365, 8.232, 14.057], [6.499, 1.3, 14.057], [8.232, 3.899, 14.057], [5.199, 7.799, 14.062], [6.932, 10.398, 14.062], [4.332, 0.866, 14.062], [6.066, 3.466, 14.062], [7.799, 6.066, 14.062], [9.532, 8.665, 14.062], [0.0, 0.0, 14.062], [8.665, 1.733, 14.062], [10.398, 4.332, 14.062], [0.866, 6.932, 14.062], [2.6, 9.532, 14.062], [1.733, 2.6, 14.062], [3.466, 5.199, 14.062], [7.799, 6.066, 11.753], [9.532, 8.665, 11.753], [6.932, 10.398, 11.753], [8.665, 1.733, 11.753], [10.398, 4.332, 11.753], [0.866, 6.932, 11.753], [2.6, 9.532, 11.753], [0.0, 0.0, 11.753], [1.733, 2.6, 11.753], [3.466, 5.199, 11.753], [5.199, 7.799, 11.753], [4.332, 0.866, 11.753], [6.066, 3.466, 11.753], [3.033, 7.365, 11.771], [4.766, 9.965, 11.771], [2.166, 0.433, 11.771], [3.899, 3.033, 11.771], [5.632, 5.632, 11.771], [7.365, 8.232, 11.771], [9.098, 10.831, 11.771], [6.499, 1.3, 11.771], [8.232, 3.899, 11.771], [9.965, 6.499, 11.771], [0.433, 9.098, 11.771], [10.831, 2.166, 11.771], [1.3, 4.766, 11.771], [5.632, 5.632, 9.49], [7.365, 8.232, 9.49], [4.766, 9.965, 9.49], [6.499, 1.3, 9.49], [8.232, 3.899, 9.49], [9.965, 6.499, 9.49], [0.433, 9.098, 9.49], [9.098, 10.831, 9.49], [10.831, 2.166, 9.49], [1.3, 4.766, 9.49], [3.033, 7.365, 9.49], [2.166, 0.433, 9.49], [3.899, 3.033, 9.49], [0.866, 6.932, 9.5], [2.6, 9.532, 9.5], [0.0, 0.0, 9.5], [1.733, 2.6, 9.5], [3.466, 5.199, 9.5], [5.199, 7.799, 9.5], [6.932, 10.398, 9.5], [4.332, 0.866, 9.5], [6.066, 3.466, 9.5], [7.799, 6.066, 9.5], [9.532, 8.665, 9.5], [8.665, 1.733, 9.5], [10.398, 4.332, 9.5], [3.466, 5.199, 7.33], [5.199, 7.799, 7.33], [2.6, 9.532, 7.33], [4.332, 0.866, 7.33], [6.066, 3.466, 7.33], [7.799, 6.066, 7.33], [9.532, 8.665, 7.33], [6.932, 10.398, 7.33], [8.665, 1.733, 7.33], [10.398, 4.332, 7.33], [0.866, 6.932, 7.33], [0.0, 0.0, 7.33], [1.733, 2.6, 7.33], [9.965, 6.499, 7.116], [0.433, 9.098, 7.116], [9.098, 10.831, 7.116], [10.831, 2.166, 7.116], [1.3, 4.766, 7.116], [3.033, 7.365, 7.116], [4.766, 9.965, 7.116], [2.166, 0.433, 7.116], [3.899, 3.033, 7.116], [5.632, 5.632, 7.116], [7.365, 8.232, 7.116], [6.499, 1.3, 7.116], [8.232, 3.899, 7.116]]}}], "notes_on_the_results": {"notes": ["the sheet is chemically bound, by over 1 J/m², so mixed states may lie in its gap, and the barriers only say where the free sheet's edges would lie"]}, "run_times": ["starting structure from the learned potential PET-MAD, 2 runs (140 to 166 atoms): 87 to 96 s each on 16 vCPUs (AMD EPYC).", "r²SCAN+rVV10 relaxation in our DFT code, 2 runs (140 to 166 atoms): 1,264 to 1,880 s each on 60 vCPUs (AMD EPYC).", "r²SCAN+rVV10 single point in our DFT code, 2 runs (140 to 166 atoms): 285 to 474 s each on 60 vCPUs (AMD EPYC).", "r²SCAN+rVV10 single points on the whole and its two parts in our DFT code, 2 runs (140 to 166 atoms): 297 to 462 s each on 60 vCPUs (AMD EPYC)."]}